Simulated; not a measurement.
{"series": "Ions by the loss of Cl from SnMe₄₋ₙClₙ, in the gas", "what_changes": "the number of Me ligands that Cl replaces, n", "about": "These values are gathered from the members' own records, and the series may have further members that aren't given here. A pair of members is compared in the methods that have both. The methods disagree on it if two put it in opposite orders, each by more than any stated margin, and it's otherwise too close to tell if one is within that margin. Signs are counted likewise. A percentage is null where the mean size is within the margin. Agreement between methods doesn't show that they're right.", "quantities": [{"quantity": "the threshold at 0 K of dissociative attachment, with the electron on what is lost, in eV", "methods_and_checks": ["A threshold is the least energy that an electron has to bring for the parts at rest, with no barrier or resonance calculated, and a negative one means that the step gives out energy. Single points in PySCF, in a triple-zeta basis with diffuse functions (quadruple zeta for CCSD(T)), on ωB97X-D3(BJ) structures, with a shared spin–orbit shift and, unless the value is vertical, zero-point energy. A member may never have been made. Each ion has the lowest form that any start reached. Other isomers weren't searched for, and may lie lower. Thresholds of attachment aren't checked against measurements."], "members": [{"member": "e⁻ + SnMe3Cl → SnMe3 + Cl⁻", "ωB97M-V": 0.7, "PBE0-D3(BJ)": 0.71, "r²SCAN-D4": 0.65, "B2GP-PLYP-D3(BJ)": 0.73, "CCSD(T)": 0.75}, {"member": "e⁻ + SnMe2Cl2 → SnMe2Cl + Cl⁻", "ωB97M-V": 0.47, "PBE0-D3(BJ)": 0.48, "r²SCAN-D4": 0.42, "B2GP-PLYP-D3(BJ)": 0.5, "CCSD(T)": 0.54}, {"member": "e⁻ + SnMeCl3 → SnMeCl2 + Cl⁻", "ωB97M-V": 0.2, "PBE0-D3(BJ)": 0.2, "r²SCAN-D4": 0.13, "B2GP-PLYP-D3(BJ)": 0.22, "CCSD(T)": 0.29}, {"member": "e⁻ + SnCl4 → SnCl3 + Cl⁻", "ωB97M-V": -0.03, "PBE0-D3(BJ)": -0.04, "r²SCAN-D4": -0.11, "B2GP-PLYP-D3(BJ)": -0.02, "CCSD(T)": 0.07}], "agreement": {"margin": 0.05, "all methods": {"on_each_member's_sign": {"agree": 3, "disagree": 1}, "on_each_pair's_order": {"agree": 6, "disagree": 0}}, "PBE0-D3(BJ) against ωB97M-V": {"on_each_member's_sign": {"agree": 3, "disagree": 0, "too_close_to_tell": 1}, "on_each_pair's_order": {"agree": 6, "disagree": 0}, "mean_difference": 0.0025, "mean_absolute_difference_as_percent_of_the_mean_size": 2.1, "mean_absolute_difference_in_changes_between_members_as_percent_of_their_mean_size": 2.8}, "r²SCAN-D4 against ωB97M-V": {"on_each_member's_sign": {"agree": 3, "disagree": 0, "too_close_to_tell": 1}, "on_each_pair's_order": {"agree": 6, "disagree": 0}, "mean_difference": -0.0625, "mean_absolute_difference_as_percent_of_the_mean_size": 17.9, "mean_absolute_difference_in_changes_between_members_as_percent_of_their_mean_size": 4.5}, "B2GP-PLYP-D3(BJ) against ωB97M-V": {"on_each_member's_sign": {"agree": 3, "disagree": 0, "too_close_to_tell": 1}, "on_each_pair's_order": {"agree": 6, "disagree": 0}, "mean_difference": 0.0225, "mean_absolute_difference_as_percent_of_the_mean_size": 6.4, "mean_absolute_difference_in_changes_between_members_as_percent_of_their_mean_size": 2.8}, "CCSD(T) against ωB97M-V": {"on_each_member's_sign": {"agree": 3, "disagree": 0, "too_close_to_tell": 1}, "on_each_pair's_order": {"agree": 6, "disagree": 0}, "mean_difference": 0.0775, "mean_absolute_difference_as_percent_of_the_mean_size": 22.1, "mean_absolute_difference_in_changes_between_members_as_percent_of_their_mean_size": 6.9}}}, {"quantity": "the threshold at 0 K of dissociative ionisation, in eV", "methods_and_checks": ["A threshold is the least energy that an electron has to bring for the parts at rest, with no barrier or resonance calculated, and a negative one means that the step gives out energy. Single points in PySCF, in a triple-zeta basis with diffuse functions (quadruple zeta for CCSD(T)), on ωB97X-D3(BJ) structures, with a shared spin–orbit shift and, unless the value is vertical, zero-point energy. A member may never have been made. Each ion has the lowest form that any start reached. Other isomers weren't searched for, and may lie lower. The check that follows covers only the members that are marked as within it. On 16 measured thresholds of dissociative ionisation (of halomethanes, three hydrides and three carbonyls), ωB97M-V is off by a mean of 0.25 eV (2.1%), which passes the limit of 3% that was set beforehand, as do its trends."], "members": [{"member": "e⁻ + SnMe3Cl → SnMe3⁺ + Cl + 2 e⁻", "ωB97M-V": 10.59, "PBE0-D3(BJ)": 10.52, "r²SCAN-D4": 10.62, "B2GP-PLYP-D3(BJ)": 10.53, "CCSD(T)": 10.63}, {"member": "e⁻ + SnMeCl3 → SnMeCl2⁺ + Cl + 2 e⁻", "ωB97M-V": 11.57, "PBE0-D3(BJ)": 11.51, "r²SCAN-D4": 11.58, "B2GP-PLYP-D3(BJ)": 11.5, "CCSD(T)": 11.59}, {"member": "e⁻ + SnCl4 → SnCl3⁺ + Cl + 2 e⁻", "ωB97M-V": 12.23, "PBE0-D3(BJ)": 12.17, "r²SCAN-D4": 12.24, "B2GP-PLYP-D3(BJ)": 12.17, "CCSD(T)": 12.23}], "agreement": {"margin": 0.05, "all methods": {"on_each_member's_sign": {"agree": 3, "disagree": 0}, "on_each_pair's_order": {"agree": 3, "disagree": 0}}, "PBE0-D3(BJ) against ωB97M-V": {"on_each_member's_sign": {"agree": 3, "disagree": 0}, "on_each_pair's_order": {"agree": 3, "disagree": 0}, "mean_difference": -0.0633, "mean_absolute_difference_as_percent_of_the_mean_size": 0.6, "mean_absolute_difference_in_changes_between_members_as_percent_of_their_mean_size": 0.6}, "r²SCAN-D4 against ωB97M-V": {"on_each_member's_sign": {"agree": 3, "disagree": 0}, "on_each_pair's_order": {"agree": 3, "disagree": 0}, "mean_difference": 0.0167, "mean_absolute_difference_as_percent_of_the_mean_size": 0.1, "mean_absolute_difference_in_changes_between_members_as_percent_of_their_mean_size": 1.2}, "B2GP-PLYP-D3(BJ) against ωB97M-V": {"on_each_member's_sign": {"agree": 3, "disagree": 0}, "on_each_pair's_order": {"agree": 3, "disagree": 0}, "mean_difference": -0.0633, "mean_absolute_difference_as_percent_of_the_mean_size": 0.6, "mean_absolute_difference_in_changes_between_members_as_percent_of_their_mean_size": 0.6}, "CCSD(T) against ωB97M-V": {"on_each_member's_sign": {"agree": 3, "disagree": 0}, "on_each_pair's_order": {"agree": 3, "disagree": 0}, "mean_difference": 0.02, "mean_absolute_difference_as_percent_of_the_mean_size": 0.2, "mean_absolute_difference_in_changes_between_members_as_percent_of_their_mean_size": 2.4}}}, {"quantity": "the threshold at 0 K of dissociative attachment, with the electron on what remains, in eV", "methods_and_checks": ["A threshold is the least energy that an electron has to bring for the parts at rest, with no barrier or resonance calculated, and a negative one means that the step gives out energy. Single points in PySCF, in a triple-zeta basis with diffuse functions (quadruple zeta for CCSD(T)), on ωB97X-D3(BJ) structures, with a shared spin–orbit shift and, unless the value is vertical, zero-point energy. A member may never have been made. Each ion has the lowest form that any start reached. Other isomers weren't searched for, and may lie lower. Thresholds of attachment aren't checked against measurements."], "members": [{"member": "e⁻ + SnMe3Cl → SnMe3⁻ + Cl", "ωB97M-V": 2.73, "PBE0-D3(BJ)": 2.76, "r²SCAN-D4": 2.71, "B2GP-PLYP-D3(BJ)": 2.68, "CCSD(T)": 2.64}, {"member": "e⁻ + SnMeCl3 → SnMeCl2⁻ + Cl", "ωB97M-V": 0.66, "PBE0-D3(BJ)": 0.71, "r²SCAN-D4": 0.7, "B2GP-PLYP-D3(BJ)": 0.59, "CCSD(T)": 0.64}, {"member": "e⁻ + SnCl4 → SnCl3⁻ + Cl", "ωB97M-V": -0.53, "PBE0-D3(BJ)": -0.51, "r²SCAN-D4": -0.51, "B2GP-PLYP-D3(BJ)": -0.64, "CCSD(T)": -0.54}], "agreement": {"margin": 0.05, "all methods": {"on_each_member's_sign": {"agree": 3, "disagree": 0}, "on_each_pair's_order": {"agree": 3, "disagree": 0}}, "PBE0-D3(BJ) against ωB97M-V": {"on_each_member's_sign": {"agree": 3, "disagree": 0}, "on_each_pair's_order": {"agree": 3, "disagree": 0}, "mean_difference": 0.0333, "mean_absolute_difference_as_percent_of_the_mean_size": 2.6, "mean_absolute_difference_in_changes_between_members_as_percent_of_their_mean_size": 0.9}, "r²SCAN-D4 against ωB97M-V": {"on_each_member's_sign": {"agree": 3, "disagree": 0}, "on_each_pair's_order": {"agree": 3, "disagree": 0}, "mean_difference": 0.0133, "mean_absolute_difference_as_percent_of_the_mean_size": 2.0, "mean_absolute_difference_in_changes_between_members_as_percent_of_their_mean_size": 1.8}, "B2GP-PLYP-D3(BJ) against ωB97M-V": {"on_each_member's_sign": {"agree": 3, "disagree": 0}, "on_each_pair's_order": {"agree": 3, "disagree": 0}, "mean_difference": -0.0767, "mean_absolute_difference_as_percent_of_the_mean_size": 5.9, "mean_absolute_difference_in_changes_between_members_as_percent_of_their_mean_size": 1.8}, "CCSD(T) against ωB97M-V": {"on_each_member's_sign": {"agree": 3, "disagree": 0}, "on_each_pair's_order": {"agree": 3, "disagree": 0}, "mean_difference": -0.04, "mean_absolute_difference_as_percent_of_the_mean_size": 3.1, "mean_absolute_difference_in_changes_between_members_as_percent_of_their_mean_size": 2.5}}}]}